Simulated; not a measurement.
{"property": "formation energy and charge levels of a defect in a 2D semiconductor or insulator", "host": "monolayer MoS₂ (2H)", "formula": "MoS2", "defect": "Te on a site of S", "symbol": "Te_S", "series": ["Atoms on a site of S, in monolayer MoS₂, with what is put in changing", "Monolayers with Te on the site of an anion, with the host changing", "Te_S in monolayer MoS₂, with the biaxial strain changing"], "method": "Plane-wave PAW DFT in our DFT code, on a free-standing monolayer that repeats only in its plane, with no symmetry and no vibrations. r²SCAN+rVV10 made 59 rough relaxations in a cell of 48 sites at one k-point, from different sites, remade bonds, random moves and net spins, and from the lowest neutral shapes among 120 relaxations in the learned potential PET-MAD and in another. r²SCAN+rVV10 relaxed the lowest few at each charge in the main cell of 108 sites at Γ, and HSE06, which has no dispersion here, relaxed the lowest few of those, and each charge's shape at the next. r²SCAN+rVV10 also tried HSE06's lowest. rev-vdW-DF2 relaxed only r²SCAN+rVV10's lowest, or failing that HSE06's. Each of these three functionals has its own lattice, which is held. Forces were brought under 0.025 eV/Å. The charges from −2 to +2 were tried. The screened hybrid is a single point on HSE06's structure. It is r²SCAN with a share of exact exchange that follows the sheet's calculated screening, from 6% at short range to 100% at long range. Spin–orbit coupling is only in the values that name it, which are single points with any moment along the normal. Each listed charge's lowest state in the main cell was tested by our DFT code's search for lower electronic states. A charged cell is corrected to a lone defect by our own form of the dielectric-slab correction (after Komsa and others, Phys. Rev. X 4, 031044), with r²SCAN+rVV10's static polarisabilities and the far atoms' potentials.", "lab_check_and_known_error": "This kind missed its lab check for levels, sites and ionisation energies, and passed it for the type of doping. The levels were measured by tunnelling in Mo and W dichalcogenides on substrates, while these sheets are free, and are themselves uncertain by 0.1 to 0.35 eV. With spin–orbit shifts added, HSE06's one-electron levels missed 21 measured depths by 0.30 eV on average (14% of the gap, against a mark of 10%), mostly by being shallower, and ordered 87% of clearly different pairs rightly. Its charge transition levels missed 12 by 0.29 eV (15%), the screened hybrid's by 0.27 (14%), and both ordered only 55% rightly. HSE06 had the measured type of doping in 24 of 26 cases, and the site, shape or spin in 10 of 14, some of them measured on thicker crystals, and two hosts' ionisation energies missed by 3% on average. Before doubtful measurements were set aside those were 25 of 29, 10 of 15 and, for three hosts, 6%. No formation energy was checked against a measurement. In r²SCAN+rVV10, and mostly in Mo and W dichalcogenides, a cell about twice as large moved formation energies and levels by 0.02 eV on average (under 1% of the mean energy or gap), though a shallow carrier's can move by 0.2. In that functional VASP repeated 49 formation energies to 0.02 eV on average (0.7% of their mean size), and 99 levels to under 0.01 eV (0.3% of the gap). In 59 cases from across this kind, a search with three times the starts found an HSE06 state that was over 0.1 eV lower (4% of a typical gap) at 10 of 195 charges, by up to 0.85 eV, though at none in a Mo or W dichalcogenide.", "definitions": "A defect counts as named while its guests stay near their sites and no other atom leaves its own by most of a bond. Other defects of the same atoms, such as swaps, weren't searched in full. Charge transition levels are thermodynamic, between the lowest shapes and spins found at each charge, and include the weakly screened energy of charging a sheet in vacuum. Of the band gaps, only the screened hybrid's and G₀W₀'s have that energy too, so a level just beyond another method's edge (a negative depth) can be inside a free sheet's gap. The screened hybrid's depths can be a few tenths of an eV too large, as its gap is mostly wider than G₀W₀'s and lacks spin–orbit coupling. A substrate or a dielectric would narrow the gap, and make donors and acceptors shallower. A carrier spreads over the cell if its mean weight on the outer half of the atoms is over 60% of that on all. A charge that is only such a carrier isn't counted, and a method that doesn't hold a charge has no value for its levels. A defect that is positive at mid-gap acts as a donor, and one that is negative as an acceptor, while a neutral one may still be a deep trap. There two charges are given where a level lies within 0.1 eV, and a neutral defect's spread carrier counts as given up. The screening length is 2π times the in-plane polarisability. One-electron levels are Kohn–Sham eigenvalues above that method's valence band, aligned by the far atoms with no charge correction. They're among the ten bands on either side of the last filled one, less those that spread over the cell. Without spin or spin–orbit coupling each holds two electrons. HSE06's solid reservoirs have r²SCAN+rVV10's cells, which are scaled to its own minimum unless they hold layers, chains or molecules. In a limit that is rich in one of the host's elements, the monolayer sets the other's, and no further compound is considered. A method in which the monolayer is unstable against its elements has no such limits. Heights count from the bent sheet, and nearest atoms are in Å from the defect's middle, with z along the normal. Moments are Hirshfeld's. A small v is a vacancy.", "notes": ["At the charge +2, r²SCAN+rVV10 didn't hold a further hole at the defect.", "At the charge +1, r²SCAN+rVV10 didn't hold a further hole at the defect.", "At the charge -1, r²SCAN+rVV10 didn't hold a further electron at the defect.", "At the charge -2, r²SCAN+rVV10 didn't hold a further electron at the defect."], "host_values": {"lattice_constants_Å": {"HSE06": [3.15], "r²SCAN+rVV10": [3.172], "rev-vdW-DF2": [3.17]}, "bonds_in_HSE06_Å": {"Mo–S": [2.39]}, "band_gap_eV": {"HSE06": 2.22, "screened hybrid": 2.75, "r²SCAN+rVV10": 1.77, "rev-vdW-DF2": 1.73, "r²SCAN+rVV10 with spin–orbit coupling": 1.73, "G₀W₀ from r²SCAN, on HSE06's structure": 2.49}, "valence_band_from_the_vacuum_eV": {"HSE06": -6.38, "screened hybrid": -6.66, "r²SCAN+rVV10": -6.16, "rev-vdW-DF2": -6.16, "r²SCAN+rVV10 with spin–orbit coupling": -6.12}, "static_screening_length_in_r²SCAN+rVV10_Å": 42.2, "formation_energy_eV_per_formula_unit": {"HSE06": -2.92, "r²SCAN+rVV10": -2.78, "rev-vdW-DF2": -2.68}}, "formation_energy_when_neutral_eV": {"from solid Te (P3_121) and α-S": {"HSE06": 1.04, "r²SCAN+rVV10": 1.13, "rev-vdW-DF2": 1.12}, "on the two limits": "They are lower bounds, since a guest's own compounds with the host's elements may form first, which can raise them by several eV.", "Mo-rich, with Te from solid Te (P3_121)": {"HSE06": -0.42, "r²SCAN+rVV10": -0.26, "rev-vdW-DF2": -0.22}, "S-rich, with Te from solid Te (P3_121)": {"HSE06": 1.04, "r²SCAN+rVV10": 1.13, "rev-vdW-DF2": 1.12}}, "charge_with_the_Fermi_level_at_mid_gap": {"HSE06": "0", "screened hybrid": "0", "r²SCAN+rVV10": "0", "rev-vdW-DF2": "0"}, "charges_stable_within_the_gap": {"HSE06": [0], "screened hybrid": [0]}, "charge_transition_levels": [], "agreement_of_the_methods": "HSE06, r²SCAN+rVV10 and rev-vdW-DF2 agree on the sign of the formation energy from the elements, and span 0.09 eV, or 8% of the largest. HSE06, screened hybrid, r²SCAN+rVV10 and rev-vdW-DF2 agree on its charge at mid-gap.", "states": [{"charge": 0, "method": "HSE06", "net_spin_μB": 0, "structure": "One Te lies 0.43 Å outwards from a site of S, with 3 Mo at 2.69 Å.", "Bader_charges_e": ["Te -0.10"], "one_electron_levels_in_the_gap_eV": {"HSE06": [], "r²SCAN+rVV10 with spin–orbit coupling": []}, "nearest_atoms": ["Te 0.00 0.00 2.03", "Mo 0.00 -1.86 0.09", "Mo -1.61 0.93 0.09", "Mo 1.61 0.93 0.09", "S 0.00 0.00 -1.40", "S 1.61 -2.78 1.60", "S 3.21 0.00 1.60", "S -1.60 2.78 1.60", "S 1.60 2.78 1.60", "S -3.20 0.00 1.60", "S -1.60 -2.78 1.60"]}], "run_times": ["r²SCAN+rVV10 single point in our DFT code (48 atoms): 16 s on 4 vCPUs (AMD EPYC).", "r²SCAN+rVV10 rough relaxations of the search, up to eight in turn, in our DFT code, 14 runs (48 atoms): 19 to 2,693 s each on 4 vCPUs (AMD EPYC, Intel Xeon).", "relaxations with a learned potential, and not DFT (48 atoms): 2 s on one shared H100.", "relaxations with the learned potential PET-MAD, and not DFT (48 atoms): 56 s on 16 vCPUs (Intel Xeon).", "r²SCAN+rVV10 single point in our DFT code, 3 runs (108 atoms): 25 to 38 s each on 16 vCPUs (AMD EPYC).", "r²SCAN+rVV10 relaxation in our DFT code, 6 runs (108 atoms): 33 to 227 s each on 16 vCPUs (AMD EPYC, Intel Xeon).", "HSE06 single point in our DFT code (108 atoms): 13 s on one H200.", "HSE06 relaxation in our DFT code (108 atoms): 13 s on one H200.", "HSE06 search for a lower electronic state in our DFT code (108 atoms): 38 s on one H200.", "r²SCAN+rVV10 search for a lower electronic state in our DFT code (108 atoms): 192 s on 16 vCPUs (AMD EPYC).", "screened hybrid single point in our DFT code (108 atoms): 22 s on one H200.", "screened hybrid single point with a search for a lower electronic state in our DFT code (108 atoms): 30 s on one H200.", "rev-vdW-DF2 single point in our DFT code (108 atoms): 21 s on 16 vCPUs (AMD EPYC).", "rev-vdW-DF2 relaxation with a search for a lower electronic state in our DFT code (108 atoms): 39 s on 16 vCPUs (AMD EPYC).", "r²SCAN+rVV10 spin–orbit single point in our DFT code (108 atoms): 10 s on one H200.", "r²SCAN+rVV10 spin–orbit single point with a search for a lower electronic state in our DFT code (108 atoms): 14 s on one H200."]}